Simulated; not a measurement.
{"material": "amorphous SiO₂/largely crystalline HfO₂ with an oxide layer of 75% Y and 25% Li", "family": "dipole layers between amorphous silica and largely crystalline hafnia", "design": {"dopant": "Li", "codopant": "Y", "share": 75}, "added_cations_1e14_per_cm2": {"Li": 1.81, "Y": 5.44}, "method": "Learned potentials made this structure. NEP89 quenched the two films, and PET-MAD relaxed them, and then, with every mass set to 25 u, melted the middle of the stack at 5000 K, held it at 3200 K for 4.5 ps, cooled it to 1400 K in 9 ps and then to 100 K, and relaxed it. r²SCAN at 500 eV (PAW, Γ point, dipole correction) then relaxed it for up to 12 steps, towards 0.12 eV/Å. Atoms tagged 0 stayed where the potentials put them, and those tagged 2 moved as one body. The undoped stacks' and crystalline oxides' values were calculated beforehand in the DFT code, with the same PAW files. A threshold shift is the vacuum step of a blank, which is the same stack with a layer of HfO₂, less this stack's.", "check_against_measurements": "This method missed its check: for six elements, differences between mean shifts were 0.32 V off, where 0.25 was allowed and predicting no change gives 0.44. That supports a large change's direction, and not its size. The other quantities are unchecked. No measured shift was compared for Li. Measured with Y alone, in other stacks: −0.14 V for 0.1 nm of its oxide, and −0.22 V for 0.7 nm (Zheng et al., IEEE Transactions on Electron Devices, 2022).", "limits": "There is no silicon channel, gate metal or fixed charge, and the layer was put at the interface by hand. The potentials have no explicit long-range electrostatics. PET-MAD's energies favour large dipoles more than r²SCAN's do, so it probably exaggerates differences between layers. The slab's free faces can set its gap. The melt's height is fixed by an assumed volume for each oxide, which the added thickness mostly repeats.", "note": "This is one small glass. Its step scatters from glass to glass by 0.6 to 1.2 V, depending on the layer, so only the mean of many is a prediction. A state's shares are as the DFT code divides it among the atoms, and another division would give other shares.", "zero_of_the_shifts": "The blank only adds HfO₂ to HfO₂, which should shift nothing, yet its vacuum step lies 0.26 ± 0.05 V from that of the stack with no layer, for an unknown cause. So the zero of these shifts is unsure by about that much, and those from the blank were mostly more negative than the measured ones.", "threshold_shift_of_all_cells_V": {"mean": -0.529, "standard_error": 0.073, "cells": 128, "mean_from_the_stack_with_no_layer": -0.265}, "r2SCAN": {"vacuum_step_hafnia_less_silica_eV": -1.398, "slab_gap_eV": 4.304, "highest_filled_state_shares": {"O": 0.95, "Si": 0.03, "Hf": 0.01, "Y": 0.01, "Li": 0.0}, "lowest_empty_state_shares": {"O": 0.4, "Si": 0.0, "Hf": 0.59, "Y": 0.0, "Li": 0.0}, "threshold_shift_V": -0.228, "largest_force_left_eV_per_angstrom": 0.069, "dopants": {"Li": {"effective_coordination_number": 3.18, "oxygen_bond_angstrom": 2.01, "share_of_its_oxygens_on_Si": 0.29, "share_of_its_oxygens_on_Hf": 1.0}, "Y": {"effective_coordination_number": 5.19, "oxygen_bond_angstrom": 2.242, "share_of_its_oxygens_on_Si": 0.41, "share_of_its_oxygens_on_Hf": 0.78}}, "Si_O_Si_bridges": 43, "oxygens_on_one_Si": 11, "O_O_bonds": 0}, "structure_from_the_learned_potentials": {"cell_angstrom": [10.5, 10.5, 28.0], "elements": "O O O Si O Si Si Si O O O O O O Si O Si Si O O O O O O Si O Si O O Si Si Si O Si O O O Si Si O O O O O O O O Si O O O Si O Si O O O O O O Si O Si O Si O Si O Si O Si O O O O O O O Hf O O O O O O Hf Hf Hf O Hf O Hf O O Hf O O O O O O O O O O Hf O O Hf O O O O Hf O Hf Hf O O O O Hf O Hf O O Hf O O O Hf Hf O O Hf Hf Hf Hf O Hf Hf O O Hf O Y O O O O Y Y Y O O Y O Li Y O Li O", "tags": "101000111111111001111000110001010101111100111011101011100000001001110000112112112122122211111222121211211222112211112222212112211111212222212221111111111111111111", "positions_angstrom": [[3.714, 6.48, 10.168], [4.009, 0.845, 5.601], [0.43, 9.078, 13.064], [4.506, 9.771, 5.716], [3.148, 3.468, 6.068], [2.521, 4.906, 6.664], [3.306, 5.019, 9.631], [8.015, 1.808, 9.419], [8.653, 0.526, 14.494], [9.82, 5.226, 10.748], [8.982, 3.557, 14.877], [1.822, 0.096, 11.287], [1.822, 4.866, 10.316], [7.682, 8.107, 10.274], [7.576, 9.963, 13.854], [4.399, 2.02, 7.961], [7.486, 9.611, 5.907], [4.813, 2.298, 9.484], [0.555, 7.537, 14.869], [4.093, 1.266, 10.503], [8.233, 0.37, 10.113], [7.993, 0.663, 5.766], [10.472, 0.589, 6.15], [8.596, 8.468, 5.493], [7.309, 9.652, 10.629], [7.495, 5.574, 9.517], [9.773, 7.464, 6.049], [3.448, 8.718, 5.004], [9.188, 4.302, 8.178], [3.432, 10.424, 11.123], [3.411, 1.947, 6.663], [8.751, 4.585, 9.694], [0.634, 7.739, 5.159], [0.733, 5.042, 11.504], [2.069, 1.305, 7.321], [5.964, 6.431, 11.382], [2.15, 7.77, 11.776], [0.347, 10.0, 11.638], [2.323, 3.78, 13.425], [8.552, 3.08, 10.297], [2.666, 6.396, 5.956], [0.243, 10.16, 8.546], [10.282, 8.884, 10.539], [4.323, 3.796, 9.998], [0.93, 3.657, 12.401], [9.349, 5.873, 5.976], [5.975, 9.835, 9.685], [2.767, 7.774, 10.304], [1.59, 7.702, 9.187], [8.902, 1.745, 8.044], [7.267, 9.808, 12.268], [9.834, 4.478, 6.689], [6.422, 2.154, 9.401], [1.357, 7.672, 13.225], [9.966, 0.739, 12.068], [1.863, 9.152, 6.844], [10.144, 7.732, 7.625], [6.03, 9.548, 5.134], [9.42, 3.087, 5.884], [0.948, 4.583, 6.838], [9.185, 1.55, 6.444], [3.348, 5.159, 8.022], [6.614, 6.863, 9.987], [7.209, 9.273, 7.47], [2.166, 7.961, 5.73], [4.121, 10.044, 12.531], [0.234, 8.572, 8.963], [2.757, 7.94, 14.145], [1.078, 0.036, 7.206], [4.611, 9.432, 7.313], [5.838, 8.989, 8.268], [5.655, 7.423, 8.656], [7.852, 7.418, 18.489], [3.366, 5.666, 15.9], [1.476, 4.207, 22.943], [6.005, 4.005, 14.432], [0.134, 0.618, 19.344], [3.915, 0.698, 22.993], [10.173, 9.464, 15.282], [0.032, 4.262, 19.382], [1.511, 2.46, 20.987], [8.246, 3.539, 17.892], [1.475, 0.707, 22.94], [6.727, 7.702, 22.944], [8.171, 1.087, 18.791], [5.352, 4.201, 21.47], [0.104, 4.204, 21.468], [8.02, 5.95, 22.568], [0.88, 5.764, 16.902], [6.552, 2.333, 18.69], [6.664, 9.56, 17.441], [7.353, 4.145, 15.951], [8.261, 8.669, 14.627], [3.917, 4.2, 22.994], [5.352, 0.699, 21.471], [9.165, 0.703, 22.996], [0.864, 2.485, 17.301], [1.513, 9.452, 20.986], [4.273, 8.38, 16.374], [9.168, 4.202, 22.993], [2.643, 4.586, 18.64], [0.079, 7.729, 19.381], [9.484, 2.455, 21.178], [1.378, 9.331, 16.549], [3.63, 0.237, 15.337], [8.019, 9.45, 22.569], [9.489, 9.455, 21.18], [4.236, 2.45, 21.18], [8.1, 9.422, 18.742], [5.368, 0.81, 19.31], [6.762, 5.953, 20.984], [9.487, 5.952, 21.174], [5.26, 7.562, 19.346], [2.388, 4.169, 16.708], [6.19, 5.6, 16.997], [1.212, 5.972, 18.91], [8.018, 2.452, 22.571], [4.237, 9.449, 21.178], [6.763, 9.446, 20.987], [6.727, 4.204, 22.94], [1.477, 7.701, 22.937], [2.151, 0.928, 16.469], [1.513, 5.949, 20.981], [4.405, 9.179, 14.29], [2.394, 7.676, 18.31], [4.237, 5.95, 21.177], [0.101, 0.706, 21.47], [9.536, 9.482, 17.325], [2.654, 0.124, 18.286], [5.72, 4.12, 19.348], [1.002, 9.39, 18.618], [9.863, 2.497, 18.627], [9.169, 7.7, 22.99], [6.334, 2.277, 16.641], [0.104, 7.701, 21.465], [5.355, 7.699, 21.471], [2.768, 5.949, 22.566], [2.767, 2.452, 22.569], [3.917, 7.699, 22.994], [2.485, 7.407, 16.219], [2.768, 9.448, 22.568], [6.761, 2.45, 20.988], [6.724, 0.701, 22.94], [6.442, 6.049, 18.897], [5.638, 7.572, 14.209], [6.832, 7.566, 16.063], [3.466, 2.524, 16.498], [0.606, 6.166, 12.778], [3.117, 5.081, 12.969], [3.566, 9.155, 10.097], [4.895, 2.036, 14.839], [10.115, 2.073, 13.717], [4.527, 9.406, 18.381], [8.241, 5.969, 15.56], [3.23, 2.489, 13.522], [10.195, 5.463, 14.95], [6.166, 10.425, 14.568], [7.195, 0.563, 16.254], [5.152, 5.711, 13.201], [0.67, 0.721, 15.06], [2.853, 2.861, 19.598], [1.396, 3.883, 14.809]]}, "structure_after_r2SCAN": {"cell_angstrom": [10.5, 10.5, 28.0], "elements": "O O O Si O Si Si Si O O O O O O Si O Si Si O O O O O O Si O Si O O Si Si Si O Si O O O Si Si O O O O O O O O Si O O O Si O Si O O O O O O Si O Si O Si O Si O Si O Si O O O O O O O Hf O O O O O O Hf Hf Hf O Hf O Hf O O Hf O O O O O O O O O O Hf O O Hf O O O O Hf O Hf Hf O O O O Hf O Hf O O Hf O O O Hf Hf O O Hf Hf Hf Hf O Hf Hf O O Hf O Y O O O O Y Y Y O O Y O Li Y O Li O", "tags": "101000111111111001111000110001010101111100111011101011100000001001110000112112112122122211111222121211211222112211112222212112211111212222212221111111111111111111", "positions_angstrom": [[3.702, 6.402, 10.198], [4.009, 0.845, 5.601], [0.371, 8.951, 12.966], [4.506, 9.771, 5.716], [3.148, 3.468, 6.068], [2.521, 4.906, 6.664], [3.287, 4.963, 9.616], [8.005, 1.772, 9.408], [8.593, 0.348, 14.405], [9.755, 5.228, 10.672], [8.833, 3.374, 14.657], [1.793, 0.001, 11.207], [1.758, 4.802, 10.168], [7.702, 8.054, 10.19], [7.52, 9.794, 13.755], [4.399, 2.02, 7.961], [7.486, 9.611, 5.907], [4.801, 2.258, 9.485], [0.471, 7.345, 14.698], [4.066, 1.212, 10.473], [8.244, 0.318, 10.045], [7.993, 0.663, 5.766], [10.472, 0.589, 6.15], [8.596, 8.468, 5.493], [7.33, 9.594, 10.554], [7.413, 5.504, 9.45], [9.773, 7.464, 6.049], [3.448, 8.718, 5.004], [9.188, 4.302, 8.178], [3.408, 10.368, 11.092], [3.411, 1.947, 6.663], [8.686, 4.552, 9.662], [0.634, 7.739, 5.159], [0.677, 4.935, 11.36], [2.069, 1.305, 7.321], [5.976, 6.408, 11.34], [2.056, 7.696, 11.659], [0.326, 9.897, 11.557], [2.19, 3.554, 13.208], [8.514, 3.054, 10.291], [2.666, 6.396, 5.956], [0.243, 10.16, 8.546], [10.264, 8.78, 10.471], [4.302, 3.748, 10.006], [0.818, 3.501, 12.173], [9.349, 5.873, 5.976], [5.972, 9.821, 9.674], [2.771, 7.717, 10.242], [1.639, 7.695, 9.086], [8.902, 1.745, 8.044], [7.248, 9.728, 12.173], [9.834, 4.478, 6.689], [6.408, 2.107, 9.417], [1.277, 7.526, 13.097], [9.923, 0.62, 11.965], [1.863, 9.152, 6.844], [10.144, 7.732, 7.625], [6.03, 9.548, 5.134], [9.42, 3.087, 5.884], [0.948, 4.583, 6.838], [9.185, 1.55, 6.444], [3.348, 5.159, 8.022], [6.607, 6.83, 9.943], [7.209, 9.273, 7.47], [2.166, 7.961, 5.73], [4.077, 10.015, 12.514], [0.264, 8.554, 8.918], [2.688, 7.756, 13.988], [1.078, 0.036, 7.206], [4.611, 9.432, 7.313], [5.838, 8.989, 8.268], [5.655, 7.423, 8.656], [7.614, 7.184, 18.258], [3.194, 5.429, 15.68], [1.213, 3.966, 22.666], [5.858, 3.767, 14.182], [-0.105, 0.367, 19.084], [3.652, 0.457, 22.716], [10.089, 9.285, 15.102], [-0.221, 4.03, 19.114], [1.248, 2.219, 20.71], [8.053, 3.296, 17.637], [1.212, 0.466, 22.663], [6.465, 7.46, 22.667], [7.952, 0.847, 18.54], [5.09, 3.96, 21.193], [-0.159, 3.963, 21.191], [7.758, 5.709, 22.291], [0.681, 5.516, 16.646], [6.332, 2.107, 18.428], [6.526, 9.343, 17.236], [7.189, 3.927, 15.71], [8.199, 8.47, 14.459], [3.655, 3.959, 22.717], [5.089, 0.458, 21.194], [8.902, 0.462, 22.719], [0.709, 2.26, 17.105], [1.25, 9.211, 20.709], [4.15, 8.097, 16.2], [8.905, 3.961, 22.717], [2.406, 4.353, 18.412], [-0.174, 7.49, 19.116], [9.221, 2.214, 20.901], [1.269, 9.123, 16.35], [3.617, -0.008, 15.33], [7.756, 9.209, 22.292], [9.226, 9.214, 20.903], [3.973, 2.209, 20.904], [7.961, 9.188, 18.529], [5.137, 0.609, 19.041], [6.5, 5.711, 20.708], [9.224, 5.711, 20.898], [5.006, 7.321, 19.075], [2.202, 3.94, 16.475], [6.02, 5.38, 16.724], [0.964, 5.729, 18.645], [7.755, 2.211, 22.294], [3.974, 9.208, 20.901], [6.501, 9.205, 20.71], [6.464, 3.963, 22.664], [1.214, 7.46, 22.66], [2.048, 0.712, 16.309], [1.25, 5.708, 20.705], [4.337, 8.971, 14.188], [2.171, 7.421, 18.097], [3.975, 5.709, 20.901], [-0.162, 0.464, 21.194], [9.407, 9.232, 17.122], [2.463, -0.091, 18.136], [5.486, 3.885, 19.072], [0.817, 9.145, 18.397], [9.654, 2.254, 18.371], [8.906, 7.459, 22.713], [6.146, 2.067, 16.387], [-0.159, 7.46, 21.189], [5.093, 7.458, 21.194], [2.505, 5.708, 22.289], [2.504, 2.21, 22.292], [3.654, 7.458, 22.717], [2.354, 7.172, 16.032], [2.506, 9.207, 22.291], [6.498, 2.209, 20.711], [6.461, 0.46, 22.664], [6.184, 5.817, 18.63], [5.551, 7.386, 14.054], [6.752, 7.362, 15.89], [3.317, 2.336, 16.257], [0.588, 6.019, 12.647], [3.043, 4.82, 12.768], [3.603, 9.084, 10.094], [4.748, 1.805, 14.588], [10.053, 1.927, 13.609], [4.364, 9.205, 18.125], [8.086, 5.753, 15.319], [3.012, 2.211, 13.331], [10.033, 5.293, 14.711], [6.103, 10.205, 14.459], [7.038, 0.368, 16.108], [5.06, 5.534, 13.034], [0.61, 0.529, 14.891], [2.583, 2.562, 19.3], [1.229, 3.667, 14.576]]}, "run_times": ["melt and quench of 2 cells with the learned potential PET-MAD, 64 runs (162 atoms): 1,920 to 5,790 s each on 4 vCPUs (AMD EPYC, Intel Xeon).", "r²SCAN relaxation, 128 runs (162 atoms): 92 to 1,271 s each on 16 vCPUs (AMD EPYC, Intel Xeon).", "HSE06 single point, 4 runs (162 atoms): 438 to 804 s each on 16 vCPUs (AMD EPYC, Intel Xeon)."]}